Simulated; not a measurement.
{"formula": "Ru3Pt2", "space_group": "C2/m", "property": "relaxed structure and formation energy", "method": {"name": "r²SCAN", "program": "dft", "known_error": "On alloys and other crystals with few anions or none in our tests, it missed measured formation enthalpies by 0.05 eV per atom and volumes by 1.5% on average. Its competing phases and elements may have used any of our builds. Put on one zero, their energies agreed within 0.13 meV per atom in nine of ten, but about one magnetic run in fifty ended in another state."}, "notes": ["A learned potential took the relaxation's first steps, and DFT finished it. No distortion of lower symmetry was looked for, except any that an order of spins or orbitals brings, so the crystal may be unstable against one.", "The values with spin–orbit coupling rest on a further run, with no atom moved. All the others leave it out.", "The hull is built from a list of measured and predicted phases of these elements, in the same method. Most of those were relaxed by a learned potential and then loosely by DFT, which in a few left the potential's cell as it was.", "In our tests the cohesive energies of 22 transition metals missed by 0.4 eV per atom on average, and a compound carries its elements' errors in proportion.", "The states at the Fermi level are averaged over about 0.1 eV.", "A label such as Ru1 counts that element's sites, in the structure's order.", "The formation energy is relative to hcp Ru and fcc Pt.", "Our list of phases has no other structure of this formula, so none was compared."], "values": {"formation_energy_eV_per_atom": 0.034, "energy_above_hull_meV_per_atom": 63, "cohesive_energy_eV_per_atom": 6.02, "band_gap_eV": 0.0, "states_at_fermi_level_per_eV_per_atom": 1.07, "unenhanced_sommerfeld_coefficient_mJ_per_K2_per_mol_of_atoms": 2.52, "density_g_per_cm3": 16.24, "volume_Å3_per_atom": 14.18, "magnetic_order": "none", "formation_energy_with_spin_orbit_eV_per_atom": 0.031, "band_gap_with_spin_orbit_eV": 0.0, "states_at_fermi_level_with_spin_orbit_per_eV_per_atom": 1.06, "dimensions_of_bonding": 3, "is_polar": false, "nearest_neighbours_Å": {"Ru–Ru": 2.63, "Ru–Pt": 2.67}, "neighbours": {"Ru1": "6 Ru (2 at 2.67 and 4 at 2.73 Å) and 6 Pt (4 at 2.69 and 2 at 2.74 Å) [cuboctahedron]", "Ru2": "6 Ru at 2.63 to 2.77 Å and 6 Pt at 2.67 to 2.78 Å [cuboctahedron]", "Pt": "9 Ru at 2.67 to 2.78 Å and 3 Pt (2 at 2.72 and 1 at 2.77 Å) [cuboctahedron]"}, "lowest_mixture_of_other_formulas": [{"formula": "RuPt", "space_group": "P4/nmm", "share_of_atoms": 0.8, "formation_energy_eV_per_atom": -0.037, "structure_is_from": "Alexandria"}, {"formula": "Ru", "share_of_atoms": 0.2}], "energy_above_that_mixture_meV_per_atom": 63}, "structure": {"cell": {"a": 8.597, "b": 3.828, "c": 6.077, "beta": 134.83}, "sites": [["Ru", "2a", 0, 0, 0], ["Ru", "4i", 0.3898, 0, 0.5893], ["Pt", "4i", 0.2046, 0, 0.8025]], "relaxed_in": "r²SCAN", "before_relaxation": {"source": "a calculated one from the Alexandria database", "space_group": "C2/m", "cell": {"a": 8.67, "b": 3.862, "c": 6.131, "beta": 134.86}, "sites": [["Ru", "2a", 0, 0, 0], ["Ru", "4i", 0.3912, 0, 0.5901], ["Pt", "4i", 0.2041, 0, 0.802]]}}, "notes_on_the_results": {"notes": ["No lower state came from starting with parallel or opposed spins."]}, "run_times": {"relaxation_and_ground_state": ["The learned potential PET-MAD, first guess at the structure, which DFT may not use (5 atoms): 19 s on 4 vCPUs (Intel Xeon).", "r²SCAN single point, 17 runs: from 6 s (5 atoms, 480 k-points, light settings) to 29 s (10 atoms, 240 k-points, spin-polarised, light settings) on 4 vCPUs, summing to 4.6 min.", "r²SCAN relaxation (5 atoms, 600 k-points, 6 steps): 14 s on 4 vCPUs (Intel Xeon 6975P-C).", "r²SCAN single point with band energies (5 atoms, 640 k-points, bands at 807 k-points): 24 s on 4 vCPUs (Intel Xeon 6975P-C).", "r²SCAN single point with density of states (5 atoms, 300 k-points, 2,400-point k-mesh for the density of states): 19 s on 4 vCPUs (AMD EPYC 7R43).", "r²SCAN+SOC single point with density of states (5 atoms, 300 k-points, 2,400-point k-mesh for the density of states): 53 s on 4 vCPUs (Intel Xeon Platinum 8488C).", "Together these used 27 vCPU-minutes."]}}